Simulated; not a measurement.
{"formula": "SrMnO3", "space_group": "C222_1", "property": "piezoelectric response", "method": {"name": "r²SCAN+U (U = 1.7 eV on Mn), from the Berry phases and stresses of strained cells, the Born charges and the vibrations at Γ, at 0 K", "program": "dft", "known_error": "In our tests of r²SCAN on three crystals like wurtzite, d₃₃ was 2 to 20% from the measured one, and a soft crystal's coefficients, or those whose electrons' and atoms' parts largely cancel, can be much further off; none of those tests was on a magnet."}, "notes": ["The remaining notes are on the crystal's structure and ground state.", "In our tests on oxides, the gap in r²SCAN with a U missed measured ones by 0.5 eV on average, and was about as often too wide as too narrow.", "r²SCAN+U can choose the wrong magnetic order, or give one to a crystal that really has none."], "caution": "Some of these results are doubtful; see the notes after them.", "values": {"largest_longitudinal_e_C_per_m2": null, "largest_longitudinal_d_pC_per_N": null, "largest_shear_d_pC_per_N": null, "size_of_hydrostatic_d_pC_per_N": null, "largest_longitudinal_g_mV_m_per_N": null, "largest_thickness_coupling_k2_percent": null, "largest_shear_thickness_coupling_k2_percent": null, "largest_clamped_film_e31f_C_per_m2": null, "largest_harvesting_figure_GPa": null, "e_C_per_m2": null, "d_pC_per_N": null}, "structure": {"cell": {"a": 5.452, "b": 9.434, "c": 9.085}, "sites": [["Sr", "4a", 0.0167, 0, 0], ["Sr", "4b", 0, 0.3359, 0.25], ["Mn", "8c", 0.0156, 0.3329, 0.887], ["O", "4a", 0.5344, 0, 0], ["O", "4b", 0, 0.8193, 0.25], ["O", "8c", 0.2153, 0.2498, 0.4867], ["O", "8c", 0.227, 0.4086, 0.7382]], "relaxed_in": "r²SCAN+U (U = 1.7 eV on Mn)", "starting_structure": "a calculated one from the Materials Project"}, "ground_state": {"method": "r²SCAN+U", "program": "dft", "energy_above_hull_meV_per_atom": 0, "magnetic_order": "antiferromagnetic"}, "notes_on_the_results": {"notes": ["No reliable coefficients were found. The lowest vibration at Γ has a frequency of 1i cm⁻¹, which is within its error of zero, so the calculation can't tell whether the crystal would distort. That vibration's kinetic energy is 60% O, 22% Sr and 19% Mn."]}, "run_times": {"this_property": ["r²SCAN+U finite-difference Γ-point phonons with their ground state (20 atoms, 75 k-points, spin-polarised): 31 min on 16 vCPUs (AMD EPYC).", "r²SCAN+U single point with Berry-phase polarisation, 33 runs (20 atoms, 144 k-points, spin-polarised): 1.7 to 3.8 min each on 16 vCPUs, summing to 76 min.", "HSE06 single point (20 atoms, 16 k-points, spin-polarised): 43 s on 16 vCPUs (AMD EPYC).", "HSE06 DFPT permittivity and Born charges with their ground state (20 atoms, 16 k-points, spin-polarised): 28 min on 16 vCPUs (AMD EPYC).", "PBEsol+U single point (20 atoms, 48 k-points, spin-polarised): 35 s on 4 vCPUs (AMD EPYC).", "PBEsol+U single point (20 atoms, 180 k-points, spin-polarised): 33 s on 16 vCPUs (AMD EPYC).", "PBEsol+U single point with band energies, 2 runs (20 atoms, 180 k-points, spin-polarised): 26 s (bands at 5 k-points) and 47 s (bands at 86 k-points) on 16 vCPUs (AMD EPYC).", "PBEsol+U DFPT permittivity and Born charges with their ground state, 2 runs (20 atoms, spin-polarised): 83 s (16 k-points) and 3.9 min (75 k-points, 144-point k-mesh for the field's response in a reduced basis) on 16 vCPUs (AMD EPYC).", "Together these used 38 vCPU-hours."]}}